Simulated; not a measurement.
{"material": "amorphous Si₆₂B₃₈ oxynitride with 54% N", "family": "silicate glasses and oxynitrides", "design": {"base": "B", "second": "Si", "second_percent": 62, "third": null, "third_percent": 0, "fourth": null, "fourth_percent": 0, "nitrogen": 54}, "nominal_atomic_percent": {"B": 15.67, "N": 31.73, "O": 27.03, "Si": 25.56}, "method": "One cell of this glass, which learned potentials quenched from the melt and DFT then relaxed. One cell's values scatter about the glass's. Springs kept the hot anions from pairing. So fast a quench leaves more disorder than a real glass has, and the composition may really crystallise or unmix. VASP then calculated the cells in r²SCAN+rVV10 at one k-point, without spin. A cell counts as relaxed if no force is over 0.15 eV/Å. A learned potential proposes how the ions follow a strain or a field, and directions in which it slides are pinned. That can leave one cell's modulus a fifth too high. The moduli are Voigt's averages, an upper bound. Neighbours are counted within 1.32 times the cation's usual distance to its three nearest anions, and their means are over the cations. The mean bond length averages each kind of bond's median. The formation energy is from the elements' crystals and molecules, whose runs had their own cutoff and k-meshes, with no correction. The electrons' responses are plain r²SCAN's. The spectrum is of independent electrons on a finer mesh, with the empty bands raised by HSE06's shift. Tauc's line is fitted where α is 30,000 to 200,000 per cm, and no gap is given where it ends well below the cells' lowest transitions. The index is at 633 nm, from ε∞ in a finite field, with that spectrum's dispersion.", "check_against_measurements": {"summary": "Against measurements on dense films and bulk glasses of oxides and oxynitrides, this method's mean error, and its root-mean-square error in a change, were: density 1% low and 5% (45 cases); Young's modulus 18% low and 21% (29 cases); index 1% high and 3% (34 cases); dielectric constant κ 3% low and 37% (76 cases); Tauc gap 13% low and 23% (31 cases, and 1 with no value). Over amorphous materials of all sorts, they were 1% high and 2% for 50 bond lengths, and 1% high and 13% for 53 coordination numbers. No formation energy or thermal conductivity was compared.", "properties": {"density": {"bar": "met", "least_change_taken_as_resolved": "12%"}, "Young's modulus": {"bar": "missed, with an error in a change of 21% (23% among films), against a bar of 11% and 64% for predicting no change", "least_change_taken_as_resolved": "26%"}, "refractive index": {"bar": "missed, with an error in a change of 4.1% among films, against a bar of 3.5% and 19% for predicting no change", "least_change_taken_as_resolved": "7%"}, "dielectric constant κ": {"bar": "missed, with an error in a change of 37% (45% among films), against a bar of 15% and 90% for predicting no change", "least_change_taken_as_resolved": "57%"}, "Tauc gap": {"bar": "missed, with an error in a change of 23%, against a bar of 9% and 39% for predicting no change", "least_change_taken_as_resolved": "26%"}, "mean bond length": {"bar": "missed, with an error in a change of 2.7% among films, against a bar of 2% and 22% for predicting no change", "least_change_taken_as_resolved": "4%"}, "mean coordination number": {"bar": "missed, with an error in a change of 13% (15% among films), against a bar of 10% and 69% for predicting no change", "least_change_taken_as_resolved": "17%"}}}, "caution": "Some of these results are doubtful; see the notes after them.", "atoms_in_the_cell": {"B": 16, "N": 32, "O": 28, "Si": 26}, "density_g_per_cm3": 2.368, "youngs_modulus_gpa": 104.729, "mean_coordination": 3.524, "mean_bond_length_angstrom": 1.61, "formation_energy_ev_per_atom": -1.728, "bulk_modulus_gpa": 68.517, "shear_modulus_gpa": 42.052, "failures": [], "structure_from_the_learned_potential": {"cubic_cell_side_angstrom": 10.812, "positions_angstrom": {"B": [[0.571, 1.445, 8.46], [3.728, 2.113, 9.968], [10.295, 6.885, 2.979], [5.798, 2.234, 7.061], [0.597, 10.233, 3.989], [8.101, 1.098, 0.317], [4.348, 9.437, 6.677], [2.807, 0.625, 7.301], [0.659, 2.052, 3.944], [5.726, 9.817, 4.726], [3.984, 8.008, 4.656], [7.814, 5.401, 1.309], [4.818, 3.927, 5.436], [1.192, 1.419, 2.24], [2.308, 7.855, 6.664], [3.541, 6.373, 9.113]], "N": [[6.866, 5.803, 2.384], [0.145, 7.687, 10.217], [3.954, 0.796, 10.377], [6.12, 10.712, 3.615], [2.208, 9.544, 10.361], [6.957, 4.665, 0.307], [3.585, 3.214, 9.359], [3.586, 9.822, 1.996], [10.488, 2.394, 7.796], [5.063, 8.727, 4.075], [9.836, 7.301, 4.294], [7.876, 0.801, 1.521], [3.248, 7.284, 3.643], [8.321, 1.323, 9.771], [0.881, 2.565, 5.265], [8.152, 5.6, 8.644], [5.854, 1.339, 8.266], [2.307, 4.071, 7.016], [4.995, 3.424, 6.86], [3.726, 10.244, 7.865], [6.266, 10.037, 9.625], [10.736, 5.566, 2.83], [5.655, 9.847, 6.205], [0.725, 2.758, 2.648], [3.518, 8.446, 6.022], [2.104, 7.456, 1.521], [10.56, 4.916, 6.053], [4.222, 5.738, 8.231], [0.789, 0.716, 3.444], [1.624, 0.52, 8.068], [8.952, 5.925, 0.62], [1.583, 8.411, 7.839]], "O": [[7.002, 3.1, 3.679], [9.676, 7.77, 7.798], [1.924, 1.035, 1.181], [0.781, 5.91, 8.336], [9.392, 3.688, 10.134], [2.494, 4.768, 2.462], [8.046, 9.035, 5.498], [3.659, 3.466, 4.8], [6.175, 9.266, 1.38], [4.345, 5.849, 1.297], [8.366, 8.545, 10.788], [8.033, 10.568, 7.553], [8.197, 6.451, 6.166], [10.444, 9.931, 4.893], [6.598, 1.856, 6.014], [6.044, 7.25, 10.738], [10.181, 7.82, 1.943], [3.151, 1.443, 6.318], [2.841, 7.019, 9.958], [1.861, 6.689, 6.127], [8.899, 2.89, 5.734], [7.1, 8.085, 7.79], [8.58, 9.517, 3.087], [8.429, 4.972, 4.257], [5.623, 4.837, 4.799], [0.17, 1.401, 9.784], [1.363, 9.203, 3.549], [8.427, 0.998, 4.202]], "Si": [[7.261, 0.438, 8.782], [2.929, 10.683, 0.639], [7.694, 2.247, 4.883], [8.337, 4.97, 10.089], [8.239, 6.888, 7.706], [9.683, 2.347, 9.361], [9.567, 7.502, 0.482], [0.239, 7.434, 8.523], [0.943, 4.412, 2.603], [6.916, 4.751, 3.754], [7.748, 0.109, 3.031], [2.543, 8.577, 2.707], [1.189, 5.381, 6.852], [5.211, 9.639, 2.595], [3.12, 6.25, 2.267], [9.247, 8.896, 4.441], [5.888, 5.899, 0.888], [2.479, 2.892, 5.8], [1.736, 7.909, 10.786], [7.213, 9.362, 6.81], [3.826, 4.133, 7.963], [4.919, 0.148, 9.068], [9.345, 5.899, 5.195], [2.134, 9.788, 8.667], [6.738, 8.734, 10.764], [10.37, 3.193, 6.25]]}}, "structure_relaxed_by_dft": {"cubic_cell_side_angstrom": 10.806, "positions_angstrom": {"B": [[0.579, 1.462, 8.466], [3.72, 2.116, 9.984], [10.304, 6.888, 2.973], [5.787, 2.229, 7.043], [0.616, 10.216, 4.013], [8.106, 1.115, 0.32], [4.349, 9.424, 6.677], [2.793, 0.624, 7.286], [0.611, 2.039, 3.944], [5.739, 9.802, 4.734], [3.985, 7.981, 4.667], [7.815, 5.431, 1.321], [4.806, 3.913, 5.421], [1.173, 1.41, 2.249], [2.291, 7.866, 6.65], [3.539, 6.37, 9.1]], "N": [[6.851, 5.825, 2.395], [0.149, 7.693, 10.206], [3.961, 0.798, 10.392], [6.157, 10.684, 3.619], [2.209, 9.546, 10.372], [6.958, 4.683, 0.314], [3.584, 3.194, 9.329], [3.6, 9.812, 2.003], [10.474, 2.403, 7.802], [5.048, 8.726, 4.086], [9.842, 7.295, 4.292], [7.872, 0.824, 1.527], [3.258, 7.247, 3.645], [8.324, 1.322, 9.762], [0.85, 2.567, 5.254], [8.148, 5.543, 8.609], [5.85, 1.333, 8.251], [2.296, 4.065, 6.998], [4.976, 3.409, 6.84], [3.726, 10.237, 7.866], [6.265, 10.029, 9.621], [10.728, 5.571, 2.804], [5.659, 9.824, 6.21], [0.685, 2.748, 2.646], [3.505, 8.445, 6.024], [2.11, 7.455, 1.521], [10.547, 4.921, 6.045], [4.201, 5.729, 8.21], [0.766, 0.704, 3.453], [1.625, 0.536, 8.075], [8.935, 5.961, 0.601], [1.568, 8.424, 7.828]], "O": [[6.99, 3.106, 3.67], [9.658, 7.731, 7.785], [1.92, 1.028, 1.201], [0.795, 5.909, 8.332], [9.394, 3.694, 10.162], [2.483, 4.749, 2.435], [8.05, 9.028, 5.5], [3.645, 3.452, 4.779], [6.185, 9.255, 1.385], [4.334, 5.847, 1.277], [8.374, 8.566, 10.778], [8.049, 10.546, 7.563], [8.164, 6.436, 6.14], [10.464, 9.912, 4.931], [6.59, 1.84, 5.995], [6.04, 7.25, 10.722], [10.188, 7.837, 1.943], [3.127, 1.418, 6.281], [2.86, 7.038, 9.946], [1.844, 6.694, 6.113], [8.865, 2.914, 5.752], [7.092, 8.063, 7.792], [8.62, 9.526, 3.093], [8.438, 4.968, 4.227], [5.611, 4.837, 4.79], [0.189, 1.434, 9.806], [1.405, 9.196, 3.588], [8.455, 1.027, 4.189]], "Si": [[7.26, 0.44, 8.773], [2.935, 10.683, 0.654], [7.686, 2.255, 4.878], [8.329, 4.973, 10.084], [8.217, 6.851, 7.69], [9.682, 2.358, 9.369], [9.576, 7.521, 0.479], [0.239, 7.432, 8.511], [0.925, 4.399, 2.584], [6.909, 4.761, 3.749], [7.774, 0.115, 3.031], [2.564, 8.562, 2.718], [1.186, 5.38, 6.839], [5.225, 9.622, 2.607], [3.113, 6.238, 2.264], [9.26, 8.894, 4.456], [5.883, 5.903, 0.894], [2.459, 2.882, 5.781], [1.746, 7.906, 10.779], [7.216, 9.347, 6.814], [3.814, 4.124, 7.943], [4.916, 0.158, 9.073], [9.337, 5.897, 5.185], [2.127, 9.794, 8.674], [6.742, 8.734, 10.757], [10.346, 3.199, 6.253]]}}, "notes_on_the_results": {"known_limit": "Over the 6 cells of amorphous Si₆₂B₃₈ oxynitride with 54% N, 9 of the 94 B atoms have only two neighbours. The learned potential's fast quench often leaves such atoms, so boron's coordination here, and the properties that depend on it, needn't be a real glass's."}, "run_times": ["melt and quench on the learned potential PET-MAD-S 1.6 (with VASP's single points, to correct its pressure), 6 runs (97 to 102 atoms): 6,921 to 7,975 s each on 4 vCPUs (AMD EPYC).", "r²SCAN+rVV10 relaxation in VASP, 6 runs (97 to 102 atoms): 321 to 568 s each on 16 vCPUs (AMD EPYC, Intel Xeon).", "r²SCAN response to a field in VASP, 4 runs (97 to 102 atoms): 388 to 1,581 s each on 16 vCPUs (AMD EPYC, Intel Xeon).", "r²SCAN+rVV10 force constants in VASP, 4 runs (97 to 102 atoms): 354 to 628 s each on 16 vCPUs (AMD EPYC, Intel Xeon).", "r²SCAN+rVV10 elastic constants in VASP, 6 runs (97 to 102 atoms): 450 to 1,198 s each on 16 vCPUs (AMD EPYC, Intel Xeon).", "HSE06 levels in VASP, 4 runs (97 to 102 atoms): 54 to 188 s each on 16 vCPUs (AMD EPYC, Intel Xeon).", "r²SCAN optical spectrum in VASP, 4 runs (97 to 102 atoms): 356 to 721 s each on 16 vCPUs (AMD EPYC)."]}